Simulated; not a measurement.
{"formula": "GeS", "space_group": "Pnma", "property": "phonon-limited carrier mobility", "of": {"carriers": "electrons"}, "method": {"name": "Iterated Boltzmann equation with all phonons and electron–phonon matrix elements in PBEsol at the structure given, dipoles and quadrupoles included, on bands that our own script fitted to HSE06's, with spin–orbit coupling in the bands but not in the permittivities", "program": "ABINIT 10.8.3, and our DFT code for HSE06's bands", "known_error": "It leaves out defects, dopants and two-phonon scattering, and in our tests on ten mobilities it gave 0.7 to 3.2 times the measured value, and typically 1.7 times. None of those ten was across layers, where GaSe's electrons got 5 to 6.5 times their measured mobility."}, "notes": ["The conductivity mass is the harmonic mean over three axes.", "Values without an axis are means over directions.", "The acoustic phonons' share is that of the resistivity's mean over directions, on the coarser mesh of wavevectors.", "The remaining notes are on the crystal's structure and ground state.", "The gap in r²SCAN+rVV10 is typically 20 to 30% too narrow, by our tests."], "caution": "Some of these results are doubtful; see the notes after them.", "structure": {"cell": {"a": 10.574, "b": 3.604, "c": 4.424}, "sites": [["Ge", "4c", 0.1244, 0.25, 0.1302], ["S", "4c", 0.3476, 0.25, 0.9902]], "relaxed_in": "r²SCAN+rVV10", "starting_structure": "a measured one from the Crystallography Open Database"}, "values": {"drift_mobility_300K_cm2_per_V_s": 47, "drift_mobility_by_axis_300K_cm2_per_V_s": {"a": 38, "b": 46, "c": 58}, "weighted_mobility_300K_cm2_per_V_s": 83, "diffusion_coefficient_300K_cm2_per_s": 1.2, "momentum_relaxation_time_300K_fs": 12, "acoustic_branches_share_of_resistance_to_nearest_5_percent": 15, "conductivity_mass_300K_in_electron_masses": 0.47, "conductivity_mass_by_axis_300K_in_electron_masses": {"a": 0.45, "b": 0.58, "c": 0.4}, "density_of_states_mass_of_all_valleys_300K_in_electron_masses": 1.5, "effective_density_of_states_300K_1e19_per_cm3": 4.4, "modelled_seebeck_coefficient_at_1e18_per_cm3_300K_microvolt_per_K": -510, "modelled_highest_power_factor_300K_microwatt_per_cm_K2": 12, "electronic_permittivity": 10.8, "static_permittivity": 18.7, "highest_phonon_energy_meV": 41}, "measured": ["The measured static permittivity is 25.1, along c, on a bulk crystal (quoted by Jadczak et al., The Journal of Physical Chemistry Letters, 2023). In this crystal's measurements the axes have been renamed where needed, so that a, b and c should be those of about 10.47, 3.64 and 4.30 Å. The papers and the calculated cell may name them otherwise.", "The measured electronic permittivity is 14.8, along c, on a bulk crystal (quoted by Jadczak et al., The Journal of Physical Chemistry Letters, 2023). In this crystal's measurements the axes have been renamed where needed, so that a, b and c should be those of about 10.47, 3.64 and 4.30 Å. The papers and the calculated cell may name them otherwise.", "A static permittivity can change greatly with temperature where a phonon is soft."], "ground_state": {"method": "r²SCAN+rVV10", "program": "our DFT code", "energy_above_hull_meV_per_atom": 20, "magnetic_order": "none"}, "notes_on_the_results": {"notes": ["Of the electrons, 71% lie in two valleys near k = (0, 0.36, 0) in the cell's reciprocal vectors, 13% in one valley at Γ (16 meV further from the gap) and 16% in two valleys near k = (0, 0.5, 0.14) in the cell's reciprocal vectors (38 meV further from the gap). HSE06 can misplace one valley against another by 0.1 eV, which could change the mobility severalfold. The valleys' places and number are PBEsol's.", "The permittivities are PBEsol's, with its gap widened by 0.66 eV, as much as HSE06 widens it between PBEsol's edges. 1/ε∞ − 1/ε₀, together with the polar phonons' energy, sets how strongly those of long wavelength scatter. At shorter wavelengths the scattering keeps more of PBEsol's own screening.", "The Seebeck coefficient and the power factor are from a model with these carriers alone, in which the conductivity is a power of the energy, fitted to the Boltzmann equation's solution. The power factor is the highest within the doping that the model covers, at about 7 × 10¹⁹ per cm³. The model leaves out scattering by dopants, screening by their carriers, and phonon drag. In our tests on 19 samples of seven crystals, within the doping that it covers, it gave 0.3 to 1.4 times the measured Seebeck coefficients, and typically 0.8 times. It gave 1.2 to 6 times four measured power factors.", "With PBEsol's own bands (conductivity mass 0.53 mₑ) and electronic permittivity (12.6), the mobility would be about the same. With a third as many wavevectors for the carriers, the mobility is 2% lower. That is for the mean. The coarser mesh gives 30 along a, 48 along b and 60 along c.", "The phonon that bends the layers is hard to interpolate, and its speed wasn't corrected, so the scattering by it may be wrong."]}, "run_times": {"this_property": ["ABINIT, PBEsol search for band valleys with its ground state (8 atoms, bands with spin–orbit coupling): 42 min on 32 vCPUs (AMD EPYC).", "ABINIT, PBEsol DFPT electron–phonon coupling with its ground state and iterative Boltzmann mobilities (8 atoms, 40-point q-mesh, k-meshes up to 16×32×32 near the band edge, bands with spin–orbit coupling): 2.7 h on 60 vCPUs (Intel Xeon)."]}}